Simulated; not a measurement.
{"formula": "Pt", "space_group": "I4/mmm", "property": "Bader charges", "method": {"name": "r²SCAN, with Bader's analysis of the density", "program": "our DFT code", "known_error": "In our tests on over 100 crystals, our DFT code's and VASP's mean charges of an element differed by 0.01 e in the median, and by about 0.3 e at most, in perchlorates, where our DFT code's match a calculation with all the electrons."}, "notes": ["A Bader charge is not an oxidation state: in a salt it's usually smaller, and in an alloy it also counts how the atoms share the space.", "Our own script averages the atoms' charges, and gives any maximum of the density on a bond between two like atoms of a non-metal or metalloid to those atoms.", "Electrons between the atoms, as in an electride, count as an atom's unless the density has a maximum there.", "The values leave out spin–orbit coupling."], "values": {"mean_charges_e": {"Pt": 0.0}, "mean_basin_volumes_Å3": {"Pt": 15.5}}, "structure": {"cell": {"a": 3.378, "c": 2.712}, "sites": [["Pt", "2a", 0, 0, 0]], "relaxed_in": "r²SCAN", "starting_structure": "a calculated one from the Alexandria database"}, "ground_state": {"method": "r²SCAN", "program": "our DFT code", "energy_above_hull_meV_per_atom": 0, "magnetic_order": "none"}, "run_times": {"this_property": ["Our DFT code, r²SCAN single point with Bader charges (1 atom, 24×24×24 k-mesh): 7 s on 4 vCPUs (AMD EPYC)."]}}